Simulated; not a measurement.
{"formula": "CsSrNpCl6", "space_group": "P-31c", "property": "band gap", "method": {"name": "HSE06, without phonons or spin–orbit coupling", "program": "dft", "known_error": "We have no test on such magnets, and in our tests on four magnetic dioxides of actinides HSE06 missed the measured gap by 0.3 eV on average."}, "notes": ["Spin–orbit coupling, which is left out, splits a partly filled f shell, and may change this gap markedly.", "The remaining notes are on the crystal's structure and ground state.", "A partly filled 5f shell has several states in r²SCAN, and a calculation can end in one that is up to 0.1 eV per atom above the lowest, with another gap and another ranking of the magnetic orders.", "The ground state's moments on neptunium are the spins alone, without the orbital moments that spin–orbit coupling brings. The real moments on neptunium, and their order, may be quite different, or they may vanish.", "r²SCAN puts the filled 5f levels of neptunium too high and the empty ones too low, so the real gap may be much wider than r²SCAN's, as it was by 1.5 to 2 eV in our tests of three dioxides.", "r²SCAN+rVV10 can choose the wrong magnetic order, or give one to a crystal that really has none."], "caution": "Some of these results are doubtful; see the notes after them.", "values": {"band_gap_eV": 3.84, "gap_type": "direct", "valence_top_at": "M", "conduction_bottom_at": "M", "least_direct_gap_eV": 3.84, "band_gap_with_spin_orbit_eV": null}, "structure": {"cell": {"a": 7.543, "c": 13.663}, "sites": [["Cs", "2b", 0, 0, 0], ["Sr", "2c", "1/3", "2/3", 0.25], ["Np", "2d", "2/3", "1/3", 0.25], ["Cl", "12i", 0.0126, 0.387, 0.637]], "relaxed_in": "r²SCAN+rVV10", "starting_structure": "a calculated one from the Alexandria database"}, "ground_state": {"method": "r²SCAN+rVV10", "program": "dft", "energy_above_hull_meV_per_atom": 95, "band_gap_eV": 2.0, "band_gap_with_spin_orbit_eV": 1.82, "magnetic_order": "ferromagnetic", "kind_of_order_is_decided_in_this_method": false}, "notes_on_the_results": {"notes": ["Both edges belong to the majority spin.", "HSE06's state is the lower of two that were found with the d or f orbitals filled differently, by 2 meV per atom.", "HSE06 with spin–orbit coupling isn't set up here for magnets. The change that the coupling makes in r²SCAN+rVV10 would leave a gap of 3.66 eV, but what it does to this partly filled shell there needn't hold in HSE06.", "The remaining notes are on the crystal's structure and ground state.", "The magnetic order is undecided, since the lowest states are too close to rank with confidence. The spins lie 7.5 Å or more apart and hardly couple, so they would be paramagnetic at all but the lowest temperatures."]}, "run_times": {"this_property": ["HSE06 single point with band energies (18 atoms, 12 k-points, bands at 2 k-points, spin-polarised): 8.5 min on 16 vCPUs (Intel Xeon).", "HSE06 single point with band energies (18 atoms, 12 k-points, bands at 2 k-points, spin-polarised): 3.3 min on 32 vCPUs (Intel Xeon).", "PBEsol+U single point, 2 runs (18 atoms, 2×2×2 k-mesh, spin-polarised): 31 s to 3.8 min each on 4 vCPUs (Intel Xeon).", "PBEsol+U search for the lowest filling of the orbitals (18 atoms, 2×2×2 k-mesh, spin-polarised, light settings): 2.4 min on 4 vCPUs (Intel Xeon).", "Together these used 4.5 vCPU-hours."]}}